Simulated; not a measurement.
{"material": "amorphous SiO₂/largely crystalline HfO₂ with an oxide layer of Tl, at 3.6×10¹⁴ cations/cm²", "family": "thinner and thicker dipole layers between amorphous silica and largely crystalline hafnia", "design": {"dopant": "Tl", "codopant": null, "share": 50, "cations": 4}, "added_cations_1e14_per_cm2": {"Tl": 3.63}, "method": "Learned potentials made this structure. NEP89 quenched the two films, and PET-MAD relaxed them, and then, with every mass set to 25 u, melted the middle of the stack at 5000 K, held it at 3200 K for 4.5 ps, cooled it to 1400 K in 9 ps and then to 100 K, and relaxed it. r²SCAN at 500 eV (PAW, Γ point, dipole correction) then relaxed it for up to 12 steps, towards 0.12 eV/Å. Atoms tagged 0 stayed where the potentials put them, and those tagged 2 moved as one body. The undoped stacks' and crystalline oxides' values were calculated beforehand in the DFT code, with the same PAW files. A threshold shift is the vacuum step of a blank, which is the same stack with a layer of HfO₂, less this stack's. The blank's layer has as many cations as this one. What HSE06 adds to the blank is taken from a blank with eight. No cell was tested for whether bonds still join the silica to the hafnia.", "check_against_measurements": "At this dose the method failed its check. With La, Al and Y, mean shifts from the blank were 0.165 V off, where predicting no shift gives 0.166, though the three came out in the measured order. From the stack with no layer, which wasn't the check's zero, they were 0.05 V off. The measured values were interpolated or scaled from other doses, and the other elements and quantities are unchecked at this one. No measured shift was compared for Tl.", "limits": "There is no silicon channel, gate metal or fixed charge, and the layer was put at the interface by hand. The potentials have no explicit long-range electrostatics. PET-MAD's energies favour large dipoles more than r²SCAN's do, so it probably exaggerates differences between layers. The slab's free faces can set its gap. The melt's height is fixed by an assumed volume for each oxide, which the added thickness mostly repeats.", "note": "This is one small glass. Its step scatters from glass to glass by 0.6 to 1.2 V, depending on the layer, so only the mean of many is a prediction. A state's shares are as the DFT code divides it among the atoms, and another division would give other shares.", "zero_of_the_shifts": "The blank only adds HfO₂ to HfO₂, which should shift nothing, yet its vacuum step lies 0.21 ± 0.05 V from that of the stack with no layer, for an unknown cause. So the zero of these shifts is unsure by about that much, and those from the blank were mostly more negative than the measured ones.", "threshold_shift_of_all_cells_V": {"mean": -0.675, "standard_error": 0.078, "cells": 127, "mean_from_the_stack_with_no_layer": -0.463}, "r2SCAN": {"vacuum_step_hafnia_less_silica_eV": -0.489, "slab_gap_eV": 3.002, "highest_filled_state_shares": {"O": 0.56, "Si": 0.01, "Hf": 0.04, "Tl": 0.39}, "lowest_empty_state_shares": {"O": 0.36, "Si": 0.01, "Hf": 0.16, "Tl": 0.48}, "threshold_shift_V": -0.498, "largest_force_left_eV_per_angstrom": 0.096, "dopants": {"Tl": {"effective_coordination_number": 2.85, "oxygen_bond_angstrom": 2.516, "share_of_its_oxygens_on_Si": 0.22, "share_of_its_oxygens_on_Hf": 0.78}}, "Si_O_Si_bridges": 47, "oxygens_on_one_Si": 2, "O_O_bonds": 0}, "structure_from_the_learned_potentials": {"cell_angstrom": [10.5, 10.5, 28.0], "elements": "O O O O O O Si O O O O Si O Si O O O O O O Si Si O O O Si O O Si Si O O Si O O O Si Si O O O Si O Si O Si O O O O O Si Si Si O O Si Si O Si O Si O Si O O O Si O O O Si O O O Hf O O O Hf Hf Hf O O O Hf Hf O O O O O O O O O O O Hf O O Hf O Hf O Hf O O Hf Hf O O Hf O O Hf Hf Hf O O O O O Hf Hf Hf O O O O O O Hf O O O Hf Hf O O Hf Hf O O O Tl O Tl Tl Tl", "tags": "100011010110110101000100011010111101001101001011100110001101101100100010121122221211212212122221111112212112212121122112222121111212211211122212111111", "positions_angstrom": [[0.071, 5.505, 12.551], [0.661, 9.747, 8.229], [6.392, 0.08, 5.964], [7.056, 6.276, 7.854], [9.063, 1.089, 11.806], [6.545, 4.422, 9.662], [3.548, 4.322, 8.475], [0.824, 0.343, 12.889], [1.014, 5.761, 5.606], [2.162, 8.876, 10.413], [6.261, 7.832, 13.098], [2.032, 4.522, 5.905], [3.642, 7.001, 11.653], [6.322, 9.337, 10.006], [0.21, 8.219, 6.111], [8.561, 2.081, 9.502], [8.786, 9.761, 6.953], [3.585, 5.413, 9.646], [6.623, 9.384, 8.378], [3.448, 2.837, 9.123], [7.683, 5.137, 8.784], [3.444, 8.596, 11.388], [4.848, 4.446, 7.506], [6.923, 8.059, 6.028], [3.56, 4.6, 5.253], [10.313, 6.069, 9.56], [4.92, 4.514, 11.738], [0.083, 6.417, 8.017], [1.624, 10.101, 9.494], [8.781, 2.547, 7.978], [7.101, 8.031, 10.582], [2.424, 4.635, 11.934], [1.486, 9.513, 13.577], [3.009, 9.319, 12.834], [0.452, 0.403, 5.85], [0.496, 2.848, 11.952], [10.4, 6.648, 6.407], [6.131, 1.59, 6.531], [0.58, 4.716, 10.06], [8.81, 7.507, 12.527], [1.228, 3.154, 5.456], [0.859, 4.393, 11.637], [7.602, 1.926, 7.09], [0.953, 1.858, 6.417], [0.165, 7.24, 10.628], [5.069, 4.354, 5.899], [8.739, 5.813, 9.785], [4.791, 9.204, 10.649], [7.036, 2.813, 11.586], [2.431, 1.623, 7.026], [10.278, 2.245, 7.471], [0.183, 1.257, 11.735], [7.837, 1.565, 10.856], [3.51, 1.493, 8.218], [5.62, 2.829, 5.579], [5.017, 1.381, 7.684], [7.266, 7.243, 12.024], [6.46, 4.324, 11.279], [8.871, 6.285, 5.921], [3.659, 5.428, 11.266], [0.803, 0.724, 10.334], [7.275, 6.494, 6.262], [7.209, 5.585, 11.947], [10.342, 7.11, 12.23], [2.263, 4.556, 7.517], [8.531, 4.134, 7.846], [6.868, 0.291, 10.573], [10.399, 9.663, 6.783], [6.222, 5.468, 5.507], [3.064, 0.186, 9.028], [0.74, 8.12, 13.115], [7.186, 9.444, 6.843], [9.228, 9.41, 16.95], [4.118, 10.262, 22.735], [4.193, 0.817, 15.212], [9.403, 8.083, 18.55], [9.354, 2.616, 20.733], [7.614, 7.822, 22.689], [7.62, 10.265, 22.738], [5.865, 3.863, 22.317], [5.859, 2.893, 18.621], [7.617, 1.205, 21.212], [6.085, 1.552, 17.128], [7.697, 1.437, 19.1], [4.116, 2.569, 22.684], [0.53, 0.089, 16.95], [4.12, 6.45, 21.212], [9.367, 0.086, 20.924], [2.349, 6.48, 17.136], [4.115, 5.013, 22.743], [0.837, 9.123, 18.29], [2.36, 2.609, 20.732], [0.62, 5.009, 22.747], [9.362, 7.863, 20.732], [5.869, 0.086, 20.92], [1.915, 3.865, 16.934], [4.044, 3.921, 18.506], [5.895, 6.695, 17.075], [2.293, 2.656, 18.548], [7.617, 6.722, 19.074], [0.587, 3.963, 19.048], [5.87, 9.114, 22.31], [5.863, 2.613, 20.729], [4.198, 5.328, 17.025], [7.615, 5.014, 22.747], [9.412, 2.752, 18.616], [7.656, 3.963, 19.001], [0.61, 2.567, 22.688], [9.364, 3.864, 22.322], [5.806, 8.092, 18.513], [5.869, 5.334, 20.928], [4.177, 1.457, 18.994], [7.617, 6.453, 21.217], [4.182, 6.748, 19.097], [6.051, 9.528, 16.935], [2.371, 9.111, 22.31], [0.621, 6.447, 21.215], [7.681, 0.161, 17.524], [4.09, 4.627, 15.276], [2.376, 7.858, 20.725], [7.61, 2.571, 22.69], [4.124, 7.82, 22.683], [9.369, 5.337, 20.935], [2.434, 7.831, 18.624], [4.117, 1.2, 21.21], [0.587, 5.274, 17.551], [0.603, 6.702, 19.108], [7.619, 9.193, 18.905], [0.556, 1.404, 19.016], [0.626, 7.818, 22.682], [2.323, 1.097, 17.166], [2.369, 5.331, 20.925], [9.368, 9.116, 22.315], [9.39, 1.393, 17.009], [9.408, 6.639, 17.166], [0.618, 10.258, 22.741], [7.696, 5.369, 17.581], [4.363, 0.38, 17.062], [6.109, 4.222, 17.034], [2.365, 0.083, 20.921], [0.616, 1.199, 21.214], [2.366, 3.863, 22.318], [1.282, 9.79, 15.164], [5.87, 7.862, 20.725], [3.901, 9.121, 18.139], [5.909, 3.177, 14.719], [9.358, 4.178, 17.093], [7.532, 7.806, 15.105], [2.435, 2.83, 14.688], [5.556, 10.45, 13.486]]}, "structure_after_r2SCAN": {"cell_angstrom": [10.5, 10.5, 28.0], "elements": "O O O O O O Si O O O O Si O Si O O O O O O Si Si O O O Si O O Si Si O O Si O O O Si Si O O O Si O Si O Si O O O O O Si Si Si O O Si Si O Si O Si O Si O O O Si O O O Si O O O Hf O O O Hf Hf Hf O O O Hf Hf O O O O O O O O O O O Hf O O Hf O Hf O Hf O O Hf Hf O O Hf O O Hf Hf Hf O O O O O Hf Hf Hf O O O O O O Hf O O O Hf Hf O O Hf Hf O O O Tl O Tl Tl Tl", "tags": "100011010110110101000100011010111101001101001011100110001101101100100010121122221211212212122221111112212112212121122112222121111212211211122212111111", "positions_angstrom": [[0.12, 5.398, 12.543], [0.661, 9.747, 8.229], [6.392, 0.08, 5.964], [7.056, 6.276, 7.854], [9.128, 1.057, 11.827], [6.565, 4.416, 9.675], [3.548, 4.322, 8.475], [0.847, 0.202, 13.006], [1.014, 5.761, 5.606], [2.248, 8.74, 10.265], [6.519, 7.738, 13.268], [2.032, 4.522, 5.905], [3.766, 6.976, 11.626], [6.397, 9.338, 10.001], [0.21, 8.219, 6.111], [8.621, 2.094, 9.512], [8.786, 9.761, 6.953], [3.608, 5.416, 9.633], [6.623, 9.384, 8.378], [3.448, 2.837, 9.123], [7.683, 5.137, 8.784], [3.526, 8.546, 11.261], [4.848, 4.446, 7.506], [6.923, 8.059, 6.028], [3.56, 4.6, 5.253], [10.351, 5.974, 9.545], [4.973, 4.493, 11.731], [0.083, 6.417, 8.017], [1.656, 10.032, 9.484], [8.781, 2.547, 7.978], [7.161, 8.055, 10.65], [2.472, 4.615, 11.894], [1.693, 9.374, 13.511], [3.123, 9.324, 12.654], [0.452, 0.403, 5.85], [0.625, 2.735, 12.003], [10.4, 6.648, 6.407], [6.131, 1.59, 6.531], [0.559, 4.583, 10.052], [8.973, 7.483, 12.444], [1.228, 3.154, 5.456], [0.916, 4.286, 11.63], [7.602, 1.926, 7.09], [0.953, 1.858, 6.417], [0.308, 7.112, 10.6], [5.069, 4.354, 5.899], [8.763, 5.808, 9.77], [4.855, 9.175, 10.541], [7.123, 2.811, 11.601], [2.431, 1.623, 7.026], [10.278, 2.245, 7.471], [0.26, 1.144, 11.829], [7.916, 1.556, 10.866], [3.51, 1.493, 8.218], [5.62, 2.829, 5.579], [5.017, 1.381, 7.684], [7.403, 7.22, 12.057], [6.516, 4.312, 11.296], [8.871, 6.285, 5.921], [3.719, 5.4, 11.252], [0.858, 0.572, 10.435], [7.275, 6.494, 6.262], [7.29, 5.568, 11.946], [10.482, 7.009, 12.196], [2.263, 4.556, 7.517], [8.531, 4.134, 7.846], [6.953, 0.302, 10.504], [10.399, 9.663, 6.783], [6.222, 5.468, 5.507], [3.064, 0.186, 9.028], [0.931, 7.986, 13.058], [7.186, 9.444, 6.843], [10.294, 8.504, 17.074], [5.218, 9.305, 22.829], [5.133, -0.226, 15.381], [10.498, 7.146, 18.622], [10.454, 1.659, 20.827], [8.714, 6.865, 22.783], [8.72, 9.308, 22.832], [6.965, 2.906, 22.411], [6.97, 1.928, 18.726], [8.717, 0.248, 21.306], [7.145, 0.592, 17.211], [8.754, 0.503, 19.205], [5.216, 1.612, 22.778], [1.525, -0.727, 17.111], [5.22, 5.493, 21.306], [10.467, -0.871, 21.018], [3.455, 5.572, 17.203], [5.215, 4.056, 22.837], [1.935, 8.163, 18.312], [3.46, 1.652, 20.826], [1.72, 4.052, 22.841], [10.462, 6.906, 20.826], [6.969, -0.87, 21.014], [3.124, 2.997, 17.031], [5.151, 2.951, 18.631], [6.951, 5.733, 17.169], [3.407, 1.721, 18.65], [8.703, 5.774, 19.16], [1.705, 3.01, 19.1], [6.97, 8.158, 22.404], [6.963, 1.656, 20.823], [5.234, 4.327, 17.117], [8.715, 4.057, 22.841], [10.483, 1.839, 18.727], [8.762, 3.034, 19.107], [1.71, 1.61, 22.782], [10.464, 2.907, 22.416], [6.886, 7.113, 18.627], [6.969, 4.377, 21.022], [5.275, 0.503, 19.102], [8.717, 5.496, 21.311], [5.264, 5.779, 19.19], [7.126, 8.545, 17.038], [3.471, 8.155, 22.404], [1.721, 5.49, 21.309], [8.732, -0.795, 17.643], [5.274, 3.633, 15.343], [3.476, 6.902, 20.819], [8.71, 1.614, 22.784], [5.224, 6.863, 22.777], [10.469, 4.38, 21.029], [3.514, 6.891, 18.72], [5.217, 0.244, 21.304], [1.691, 4.347, 17.627], [1.697, 5.742, 19.185], [8.696, 8.245, 19.018], [1.611, 0.453, 19.096], [1.726, 6.861, 22.776], [3.391, 0.165, 17.311], [3.469, 4.374, 21.019], [10.468, 8.159, 22.409], [10.387, 0.511, 17.141], [10.477, 5.723, 17.232], [1.718, 9.301, 22.835], [8.789, 4.428, 17.678], [5.43, -0.592, 17.21], [7.199, 3.273, 17.168], [3.465, -0.874, 21.015], [1.716, 0.242, 21.308], [3.466, 2.906, 22.412], [1.845, 9.474, 15.105], [6.97, 6.905, 20.819], [4.997, 8.167, 18.282], [7.227, 2.347, 14.832], [10.466, 3.253, 17.191], [8.062, 6.945, 15.132], [3.565, 1.957, 14.711], [6.03, 10.084, 13.333]]}, "run_times": ["melt and quench of 2 cells with the learned potential PET-MAD, 64 runs (150 atoms): 1,851 to 4,333 s each on 4 vCPUs (AMD EPYC, Intel Xeon).", "r²SCAN relaxation, 127 runs (150 atoms): 107 to 1,980 s each on 16 vCPUs (AMD EPYC, Intel Xeon).", "HSE06 single point, 4 runs (150 atoms): 478 to 861 s each on 16 vCPUs (AMD EPYC, Intel Xeon)."]}